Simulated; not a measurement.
{"formula": "Co2Se2ICl", "space_group": "Pmm2", "property": "orbital make-up of the electronic states", "method": {"name": "r²SCAN+rVV10, with Löwdin's projections of the states", "program": "our DFT code", "known_error": "In our tests on 61 crystals, our DFT code and VASP agreed within 0.05 eV on a centre and 1 point on a share nine times in ten, but another choice of orbitals often changes a share by 10 to 60% of itself, and typically moves a centre by 0.1 eV, or by 0.3 for an early metal's d and 0.7 for a metal's p."}, "notes": ["Our DFT code projects the states on free atoms' orbitals, made orthogonal by Löwdin's method, and our own script averages over energy, so counts and shares are approximate.", "A shell's centre is the mean energy of the middle 80% of its filled states, over all its element's atoms, and its marks are the means around their 10% and 90% points. Its count includes its share of the bonds, so a formally empty shell has one too.", "Energies are from the Fermi level, and states are counted down to −12 eV, or −17 for Se 4p, I 5p and Cl 3p. A shell may have gaps between its marks, so its centre is a mean and needn't be a level. Weight in a distant band can pull a mark far out, and the centre too.", "Densities of states are of both spins, and are converged to about 5%, except beside narrow peaks and in dips. Those at the Fermi level are averaged over about 0.1 eV, so beside a steep edge they take in its tail.", "The rest of the states lies in shells that aren't named, such as most elements' outer s, or in no orbital, as between the atoms. Most metals' empty p shells aren't projected on, so their neighbours' counts and shares take in part of that weight.", "These states are calculated without spin–orbit coupling, which would split I 5p and Se 4p.", "The remaining notes are on the crystal's structure and ground state.", "Without a U, r²SCAN+rVV10 can turn an insulating oxide or halide with moments into a metal."], "caution": "The crystal's structure or ground state is in some doubt; see the notes after the results.", "structure": {"cell": {"a": 3.504, "b": 4.698, "c": 7.807}, "sites": [["Co", "1a", 0, 0, 0], ["Co", "1d", 0.5, 0.5, 0.2663], ["Se", "1b", 0, 0.5, 0.0653], ["Se", "1c", 0.5, 0, 0.2004], ["I", "1b", 0, 0.5, 0.5024], ["Cl", "1c", 0.5, 0, 0.8066]], "relaxed_in": "r²SCAN+rVV10", "starting_structure": "a calculated one, made by putting other elements into a structure from the Materials Project or the Crystallography Open Database and relaxing it with the learned potential PET-OMat"}, "values": {"filled_shells": {"Co 3d": {"electrons_per_atom": 7.7, "centre_eV": -1.74, "lower_mark_eV": -4.0, "upper_mark_eV": -0.7}, "Se 4p": {"electrons_per_atom": 4.3, "centre_eV": -3.93, "lower_mark_eV": -6.3, "upper_mark_eV": -1.2}, "I 5p": {"electrons_per_atom": 5.2, "centre_eV": -2.67, "lower_mark_eV": -4.9, "upper_mark_eV": -0.6}, "Cl 3p": {"electrons_per_atom": 5.5, "centre_eV": -3.69, "lower_mark_eV": -5.3, "upper_mark_eV": -1.4}}, "states_at_the_fermi_level_per_eV_per_atom": 0.12, "mean_states_per_eV_per_atom_in_ranges_from_the_fermi_level": {"−1.5 to 0 eV": 1.35, "−0.3 to 0 eV": 0.22, "0 to 0.3 eV": 0.25, "0 to 1.5 eV": 0.43}, "shares_at_the_fermi_level_percent": {"Co 3d": 58, "Se 4p": 18, "I 5p": 16, "Cl 3p": 4, "the rest": 4}, "states_at_the_fermi_level_per_eV_per_atom_of_its_element": {"Co 3d": 0.21, "Se 4p": 0.063, "I 5p": 0.12, "Cl 3p": 0.027}}, "ground_state": {"method": "r²SCAN+rVV10", "program": "our DFT code", "energy_above_hull_meV_per_atom": 107, "magnetic_order": "antiferromagnetic", "kind_of_order_is_decided_in_this_method": false}, "notes_on_the_results": {"notes": ["Within 1.5 eV of the Fermi level the density of states, per eV and atom and averaged over about 0.1 eV, is highest (2.25) at −1.30 eV. It stays above half of that from −1.48 to −0.63 eV. Within 1.5 eV of the Fermi level it is lowest (0.093) at −0.05 eV.", "The remaining notes are on the crystal's structure and ground state.", "The magnetic order is undecided, since the lowest states are too close to rank with confidence. DFT often gives a metal weak moments that the real one lacks, so this one's may not be real."]}, "run_times": {"this_property": ["Our DFT code, r²SCAN+rVV10 single point with density of states (24 atoms, 100 k-points, 630-point k-mesh for the density of states, spin-polarised): 3.1 min on 16 vCPUs (AMD EPYC)."]}}